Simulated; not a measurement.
{"formula": "NiPtSb", "space_group": "P2_1/m", "property": "electric field gradients and quadrupole couplings", "method": {"name": "r²SCAN", "program": "our DFT code", "known_error": "These runs use's own PAW data, which differ from the ground state's."}, "notes": ["The gradients are for atoms at rest. Vzz is the tensor's principal value of largest size. A coupling is the size of eQVzz/h, for the isotope's tabulated quadrupole moment Q (Stone, IAEA, INDC(NDS)-0833, 2021).", "Spin–orbit coupling is left out, which can move the gradients at and beside Pt and Sb. In our tests it moved some heavy elements' by next to nothing, and Bi's in Bi₂Se₃ by over half.", "We haven't compared a gradient at Pt with measurement, so the known error doesn't cover it."], "caution": "Some of these results are doubtful; see the notes after them.", "structure": {"cell": {"a": 4.138, "b": 3.829, "c": 6.157, "beta": 102.24}, "sites": [["Ni", "2e", 0.2452, 0.25, 0.4926], ["Pt", "2e", 0.815, 0.25, 0.8407], ["Sb", "2e", 0.678, 0.25, 0.2376]], "relaxed_in": "r²SCAN", "starting_structure": "a calculated one from the Alexandria database"}, "values": {"sites": {"Ni": {"Vzz_1e21_V_per_m2": 1.03, "asymmetry": 0.57, "isotope": "61Ni", "quadrupole_coupling_size_MHz": 4.05, "highest_NQR_line_MHz": 2.13}, "Pt": {"Vzz_1e21_V_per_m2": -9.89, "asymmetry": 0.22, "Vzz_axis": "at 34° to its shortest bond (to Sb)"}, "Sb": {"Vzz_1e21_V_per_m2": -5.45, "asymmetry": 0.52, "isotope": "121Sb", "quadrupole_coupling_size_MHz": 71.5, "highest_NQR_line_MHz": 20.5}}}, "ground_state": {"method": "r²SCAN", "program": "our DFT code", "energy_above_hull_meV_per_atom": 83, "magnetic_order": "none"}, "notes_on_the_results": {"notes": ["By Löwdin's projections in our DFT code, Pt's d orbitals hold 9.12 electrons, and dxy + dx²−y² − (dxz + dyz)/2 − dz² is +0.01, with z along the axis of Vzz. These counts move charge from anions to cations, so they compare only between sites with like neighbours, and to about 0.03 electron. A positive imbalance makes Vzz more positive, but uneven p orbitals, which aren't counted, often outweigh it.", "The gradient at Pt is what is left of large parts that cancel.", "The gradient at Ni is less sure than the known error says. In our repeats of gradients over 0.3 × 10²¹ V/m² that passed our other checks, our DFT code's and VASP's sizes differed by over a quarter at 17 of 48 sites of Ni, against 4% of the sites of most other elements.", "At Ni and Sb, a coarser mesh of k-points may change the gradient by up to a quarter, or by 0.04 × 10²¹ V/m² where it is small."]}, "run_times": {"this_property": ["Our DFT code, r²SCAN single point with electric field gradients (6 atoms, 4,080 k-points): 65 s on 16 vCPUs (Intel Xeon).", "Our DFT code, r²SCAN single point with electric field gradients on a coarser k-mesh as a check (6 atoms, 1,920 k-points): 95 s on 4 vCPUs (Intel Xeon).", "Our DFT code, r²SCAN single point (6 atoms, 910 k-points): 44 s on 4 vCPUs (AMD EPYC).", "Together these used 27 vCPU-minutes."]}}